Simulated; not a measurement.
{"formula": "Mn3Sn", "space_group": "P6_3/mmc", "property": "dilute substitutional solute", "of": {"solute": "S"}, "method": {"name": "r²SCAN supercell, relaxed in a fixed cell and corrected for its strain", "program": "dft", "known_error": "In pure non-magnetic metals, plain r²SCAN missed 22 measured heats of solution by 0.13 eV on average and up to 0.5, 32 changes of volume by 0.6 Å³ and up to 3.8, with transition metals' the worst, and 18 bindings with a vacancy by 0.07 eV and up to 0.2, and all three heats at saturation were 0.3 to 0.7 eV too high; no compound was checked; no magnet was checked in this functional."}, "notes": ["One atom of S took the place of one of Mn or Sn in an antiferromagnetic supercell of 64 atoms that repeats every 10.9 Å, and the atoms were relaxed in the fixed cell. Each of six unlike sites was calculated.", "No site between the atoms was calculated. Each relaxation kept its starting symmetry, so a lower form with less would have been missed. Zero-point motion and the entropy of vibrations are left out.", "The values leave out spin–orbit coupling.", "The remaining notes are on the crystal's structure and ground state.", "A real form can lie above another if it is made at high pressure or temperature. DFT can also misrank two forms, as r²SCAN puts rutile above anatase, and hcp Co above bcc.", "r²SCAN can give a metal moments that are too large, or that the real one lacks, and can choose the wrong order.", "r²SCAN's large moments on Mn made several metals' volumes over 5% too large in our tests."], "caution": "The crystal's structure or ground state is in some doubt; see the notes after the results.", "structure": {"cell": {"a": 5.744, "c": 4.621}, "sites": [["Mn", "6h", 0.8381, 0.6762, 0.25], ["Sn", "2c", "1/3", "2/3", 0.25]], "relaxed_in": "r²SCAN", "starting_structure": "a measured one from the Crystallography Open Database"}, "values": {"replaces": "Mn", "heat_of_solution_from_its_element_eV": -0.51, "chemical_potential_of_the_replaced_atom_for_that_heat_from_its_element_eV": 0.0, "heat_of_solution_at_saturation_eV": 1.73, "change_of_volume_Å3_per_solute_atom": 6.7}, "ground_state": {"method": "r²SCAN", "program": "dft", "energy_above_hull_meV_per_atom": 17, "magnetic_order": "antiferromagnetic"}, "notes_on_the_results": {"notes": ["Its heat of solution on Mn is −0.51 eV, counted from orthorhombic S₈ (space group Fddd), so dissolving it gives off heat. That is for the growth of the host that favours the solute most, with a chemical potential, counted from the element at 0 K, of 0.00 eV for Mn, in equilibrium with solid Mn₃Sn₂ from the Materials Project. It would be −0.48 eV on Mn, −0.32 eV on Mn, 0.16 eV on Sn, 0.21 eV on Sn and 0.27 eV on Mn, in the growth that favours each. At saturation the heat on Mn is 1.73 eV, with chemical potentials, counted from the elements at 0 K, of −2.24 eV for S and 0.00 eV for Mn, in equilibrium with solid Mn₃Sn₂ from the Materials Project and solid MnS from the Materials Project. The higher that is, the less dissolves.", "Relaxing moves the nearest atoms: 8 Mn by between 0.05 Å inwards and 0.26 Å outwards; 4 Sn by 0.02 to 0.13 Å outwards. By the cell's stress and the host's bulk modulus, each atom of S would swell the crystal by 6.7 Å³, or 41% of a mean atom's volume. The S has next to no moment.", "The remaining notes are on the crystal's structure and ground state.", "The crystal lies 17 meV per atom above another structure of this formula, one built by analogy with a form of Ni₃Sn, in space group Pm-3m.", "A non-collinear magnetic order, of which none was calculated, is likely to be lower.", "In its magnetic order, a distortion strains the crystal by up to 0.4% and shifts atoms by up to 0.04 Å, which is averaged out in the structure that is given."]}, "run_times": {"this_property": ["Choice of a supercell: 2 s on 16 vCPUs (Intel Xeon).", "r²SCAN single point, 6 runs (spin-polarised): from 65 s (16 atoms, 756 k-points) to 9.4 min (64 atoms, 189 k-points) on 16 vCPUs, summing to 27 min.", "r²SCAN single point, 3 runs (64 atoms, 189 k-points, spin-polarised): 4.2 to 7.2 min each on 32 vCPUs, summing to 17 min.", "r²SCAN relaxation in a fixed cell, 12 runs (64 atoms, 16 k-points, spin-polarised): from 98 s (5 steps) to 5.1 min (11 steps) on 16 vCPUs (AMD EPYC), summing to 29 min.", "Together these used 24 vCPU-hours.", "Its runs, timed or not, include those on the perfect crystal, but not any shared ones behind its elements' energies and its competing phases."]}}